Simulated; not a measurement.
{"formula": "LaSc2S4", "space_group": "Cmcm", "property": "plasma frequency and Fermi velocity", "method": {"name": "r²SCAN", "program": "The DFT code and BoltzTraP2 26.3.1", "known_error": "In our tests on 28 metals, its plasma frequencies missed the measured ones by 13% in the median and were mostly too high, most of all in the magnets Fe and FeSn, at 1.7 and 2.6 times the measured."}, "notes": ["BoltzTraP2 interpolated the bands from 147 irreducible k-points. The sums over the Fermi surface are at 300 K, without spin–orbit coupling. The plasma frequency is Drude's, unscreened. All electrons are taken to have one mean free path λ, which isn't calculated. Correlations that make electrons heavier are left out."], "structure": {"cell": {"a": 3.813, "b": 12.258, "c": 12.746}, "sites": [["La", "4c", 0, 0.1183, 0.25], ["Sc", "8f", 0, 0.3709, 0.0623], ["S", "4a", 0, 0, 0], ["S", "4c", 0, 0.4435, 0.25], ["S", "8f", 0, 0.2684, 0.6141]], "relaxed_in": "r²SCAN", "starting_structure": "a calculated one from the Alexandria database"}, "values": {"plasma_frequency_eV": 2.3, "rms_fermi_velocity_1e5_m_per_s": 3.61, "resistivity_times_mean_free_path_1e-16_ohm_m2": 37.2, "lowest_plasma_frequency_eV": 1.53, "highest_plasma_frequency_eV": 3.33, "resistivity_times_mean_free_path_along_best_axis_1e-16_ohm_m2": 20.2, "resistivity_times_mean_free_path_along_worst_axis_1e-16_ohm_m2": 80.1}, "ground_state": {"method": "r²SCAN", "program": "dft", "energy_above_hull_meV_per_atom": 3, "magnetic_order": "none"}, "notes_on_the_results": {"notes": ["The plasma frequency is 3.33 eV along a, 1.55 along c and 1.53 along b, with a root mean square of 2.30. On their own k-mesh, these sums have 0.33 states per eV and atom at the Fermi level.", "The resistivity times λ is 20.2 × 10⁻¹⁶ Ω m² along a, 53.8 along c and 80.1 along b, with a harmonic mean of 37.2."]}, "run_times": {"this_property": ["r²SCAN single point with band energies, 3 runs (14 atoms, 180 k-points): from 11 s (bands at 54 k-points) to 32 s (bands at 320 k-points) on 16 vCPUs (AMD EPYC), summing to 58 s.", "BoltzTraP2, band interpolation and Boltzmann transport, 2 runs (14 atoms, 5 bands): 3 s (54 irreducible k-points) and 3 s (147 irreducible k-points) on 4 vCPUs (AMD EPYC).", "Together these used 16 vCPU-minutes."]}}